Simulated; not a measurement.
{"material": "amorphous Ge₁₂Se₅₄S₃₄", "family": "selector and phase-change alloys", "design": {"base": "Se", "second": "S", "second_percent": 34, "third": "Ge", "third_percent": 12, "fourth": null, "fourth_percent": 0}, "nominal_atomic_percent": {"Ge": 12.0, "S": 34.0, "Se": 54.0}, "method": "One cell of this glass, which learned potentials quenched from the melt and DFT then relaxed. One cell's values scatter about the glass's. The melts were cooled under a load, which was chosen to bring six trial glasses near their measured densities. So fast a quench leaves more disorder than a real glass has, and the composition may really crystallise or unmix. VASP then calculated the cells in r²SCAN+rVV10 at one k-point, without spin. A cell counts as relaxed if no force is over 0.15 eV/Å. A learned potential proposes how the ions follow a strain or a field, and directions in which it slides are pinned. That can leave one cell's modulus a fifth too high. The moduli are Voigt's averages, an upper bound. Neighbours are counted within 0.4 Å of the sum of their covalent radii but not across four-membered rings, and their means are over the atoms. The mean bond length averages each kind of bond's median. The formation energy is from the elements' crystals and molecules, whose runs had their own cutoff and k-meshes, with no correction. The electrons' responses are plain r²SCAN's. The spectrum is of independent electrons on a finer mesh, with the empty bands raised by HSE06's shift. Tauc's line is fitted where α is 100,000 to 400,000 per cm. The index is at 1550 nm, from that spectrum alone. The index leaves out the defects' absorption, below the Tauc gap or under 0.25 eV in r²SCAN. A nearly gapless cell's index can be a fifth from the others'.", "check_against_measurements": {"summary": "Against measurements on chalcogenide films and glasses, this method's mean error, and its root-mean-square error in a change, were: density 3% low and 4% (32 cases, and 1 with no value); Young's modulus 14% low and 20% (32 cases); index 7% high and 11% (18 cases); dielectric constant κ 4% high and 24% (8 cases, and 2 with no value); Tauc gap 22% low and 29% (27 cases). Over amorphous materials of all sorts, they were 1% high and 2% for 50 bond lengths, and 1% high and 13% for 53 coordination numbers. Between like materials the Tauc gap did no better than predicting no change. There were too few cases to judge dielectric constant κ. No formation energy or thermal conductivity was compared.", "properties": {"density": {"bar": "met", "least_change_taken_as_resolved": "10%"}, "Young's modulus": {"bar": "missed, with an error in a change of 20%, against a bar of 13% and 44% for predicting no change", "least_change_taken_as_resolved": "22%"}, "refractive index": {"bar": "missed, with an error in a change of 11%, against a bar of 3.5% and 22% for predicting no change", "least_change_taken_as_resolved": "13%"}, "mean bond length": {"bar": "missed, with an error in a change of 2.7% among films, against a bar of 2% and 22% for predicting no change", "least_change_taken_as_resolved": "4%"}, "mean coordination number": {"bar": "missed, with an error in a change of 13% (15% among films), against a bar of 10% and 69% for predicting no change", "least_change_taken_as_resolved": "17%"}}, "failed": {"Tauc gap, between like materials": "an error in a change of 29%, against a bar of 9% and 24% for predicting no change"}}, "atoms_in_the_cell": {"Ge": 12, "S": 34, "Se": 54}, "density_g_per_cm3": 3.466, "youngs_modulus_gpa": 11.806, "mean_coordination": 2.24, "mean_bond_length_angstrom": 2.284, "formation_energy_ev_per_atom": -0.007, "static_dielectric_constant": 6.812, "refractive_index": 2.368, "tauc_gap_ev": 1.74, "bulk_modulus_gpa": 10.253, "shear_modulus_gpa": 4.513, "electronic_dielectric_constant": 5.681, "hse06_gap_between_levels_at_gamma_ev": 1.954, "failures": [], "structure_from_the_learned_potential": {"cubic_cell_side_angstrom": 14.227, "positions_angstrom": {"Ge": [[2.993, 1.763, 2.565], [9.64, 1.154, 8.512], [8.401, 6.888, 10.501], [1.404, 3.586, 5.551], [12.053, 7.497, 1.301], [13.409, 5.84, 3.999], [2.398, 5.923, 11.996], [13.089, 13.343, 3.217], [8.176, 5.686, 7.141], [13.604, 13.059, 6.574], [4.723, 8.07, 3.816], [5.277, 5.755, 5.586]], "S": [[5.892, 9.477, 2.551], [8.71, 3.259, 1.075], [9.715, 12.645, 2.795], [5.222, 8.077, 13.616], [2.092, 8.052, 11.344], [13.179, 9.871, 8.015], [10.499, 9.523, 9.94], [0.635, 4.644, 11.387], [7.621, 1.691, 9.326], [4.626, 5.85, 3.434], [5.803, 4.809, 0.136], [11.721, 0.453, 4.431], [9.133, 7.042, 5.635], [13.111, 5.613, 1.781], [11.809, 3.917, 12.899], [2.723, 9.041, 3.918], [11.559, 0.891, 9.626], [12.784, 0.869, 6.13], [5.525, 8.312, 11.571], [9.78, 4.502, 8.203], [0.572, 13.395, 8.416], [13.844, 10.313, 9.805], [7.01, 4.356, 5.777], [5.553, 7.948, 5.873], [3.306, 3.143, 6.648], [3.52, 3.025, 10.107], [9.451, 2.778, 2.874], [4.267, 12.979, 3.882], [10.063, 2.825, 7.078], [9.476, 13.707, 7.032], [12.617, 2.027, 1.393], [0.272, 5.636, 7.986], [2.859, 2.595, 0.499], [6.608, 6.77, 0.027]], "Se": [[9.294, 13.58, 0.868], [0.408, 11.999, 12.695], [11.5, 13.089, 10.655], [1.448, 5.756, 4.632], [8.002, 8.85, 2.938], [8.364, 4.952, 11.906], [7.712, 1.155, 12.782], [3.745, 5.193, 7.311], [9.715, 8.974, 6.498], [13.141, 8.102, 4.624], [12.046, 9.975, 11.357], [8.141, 10.503, 5.749], [7.261, 11.183, 7.887], [9.083, 9.11, 0.834], [10.384, 3.877, 11.277], [2.525, 9.909, 1.832], [7.62, 8.97, 11.423], [2.382, 6.169, 0.154], [5.795, 12.903, 0.594], [13.464, 8.92, 14.226], [11.905, 4.3, 5.026], [2.98, 13.604, 2.145], [13.888, 3.578, 7.211], [5.993, 12.828, 6.927], [2.19, 1.739, 11.264], [0.242, 10.285, 1.63], [14.004, 0.29, 1.281], [6.835, 4.249, 1.953], [3.107, 11.024, 7.149], [5.08, 2.126, 3.63], [0.959, 2.042, 3.839], [9.996, 4.813, 3.709], [12.881, 13.596, 12.5], [13.645, 5.818, 9.964], [4.135, 9.748, 8.842], [7.712, 0.067, 5.936], [11.871, 11.543, 7.192], [5.796, 1.029, 13.995], [7.77, 12.16, 13.936], [7.299, 0.039, 10.713], [2.168, 12.374, 11.184], [2.682, 13.243, 7.801], [6.782, 6.635, 8.763], [4.368, 4.699, 11.304], [11.231, 8.418, 3.323], [11.221, 1.96, 13.95], [10.04, 7.084, 0.096], [10.57, 7.32, 9.602], [4.193, 0.53, 5.18], [1.301, 4.17, 0.665], [3.42, 14.087, 12.136], [2.654, 7.968, 9.196], [11.634, 11.558, 2.637], [0.575, 12.476, 4.618]]}}, "structure_relaxed_by_dft": {"cubic_cell_side_angstrom": 14.396, "positions_angstrom": {"Ge": [[3.181, 1.871, 2.588], [9.713, 1.045, 8.507], [8.557, 6.849, 10.634], [1.632, 3.753, 5.567], [12.161, 7.578, 1.347], [13.534, 5.789, 3.994], [2.022, 6.266, 12.407], [13.364, 13.629, 3.202], [8.371, 5.678, 7.212], [14.014, 13.136, 6.529], [4.865, 8.307, 3.737], [5.494, 6.061, 5.574]], "S": [[6.009, 9.65, 2.364], [8.801, 3.395, 1.234], [9.933, 12.774, 3.079], [5.312, 8.102, 13.639], [1.999, 8.402, 11.665], [13.364, 9.913, 7.968], [10.655, 9.426, 9.869], [0.044, 5.311, 11.839], [7.778, 1.224, 9.6], [4.72, 6.066, 3.464], [5.91, 4.935, 0.204], [12.031, 0.447, 4.575], [9.299, 7.072, 5.698], [13.034, 5.578, 1.806], [11.852, 3.748, 12.977], [2.846, 9.267, 3.902], [11.699, 0.99, 9.566], [13.197, 0.817, 6.211], [5.695, 8.169, 11.589], [10.048, 4.415, 8.054], [0.856, 13.241, 8.389], [14.002, 10.29, 9.779], [7.096, 4.506, 5.781], [5.845, 8.272, 5.745], [3.613, 3.521, 6.597], [2.577, 3.234, 10.506], [9.426, 2.75, 3.036], [4.337, 13.091, 3.645], [9.905, 2.677, 6.972], [9.62, 13.763, 7.001], [12.627, 2.048, 1.48], [0.799, 5.493, 8.261], [3.085, 2.891, 0.587], [6.693, 6.908, 0.054]], "Se": [[9.233, 14.032, 1.445], [14.23, 12.149, 12.838], [11.849, 13.261, 10.238], [1.439, 5.895, 4.581], [8.125, 9.114, 2.849], [8.443, 4.954, 12.1], [7.852, 1.382, 13.194], [3.914, 5.596, 7.27], [10.122, 8.882, 6.616], [13.243, 8.044, 4.648], [12.144, 10.094, 11.243], [8.695, 10.574, 5.976], [7.503, 11.217, 7.974], [9.235, 9.292, 0.783], [10.366, 3.713, 11.403], [2.57, 10.109, 1.836], [7.757, 8.962, 11.447], [2.185, 6.372, 0.409], [5.915, 13.07, 0.439], [13.642, 8.945, 0.032], [12.216, 4.157, 5.111], [2.99, 13.9, 2.024], [0.033, 3.528, 7.369], [6.173, 12.631, 6.78], [1.186, 2.165, 11.827], [0.272, 10.356, 1.628], [14.174, 0.435, 1.237], [6.891, 4.4, 2.046], [3.308, 10.777, 7.219], [5.295, 2.017, 3.662], [1.222, 2.066, 3.97], [10.155, 4.627, 4.066], [12.493, 13.673, 12.517], [13.909, 6.171, 9.859], [4.264, 9.613, 9.022], [7.798, 14.373, 5.996], [12.201, 11.666, 7.068], [5.689, 0.91, 13.768], [8.078, 12.552, 14.342], [8.23, 14.336, 11.354], [1.734, 12.888, 11.663], [2.97, 13.032, 7.797], [6.951, 6.525, 8.881], [3.728, 4.738, 11.648], [11.392, 8.615, 3.323], [11.177, 1.965, 14.269], [10.161, 7.222, 0.09], [10.762, 7.166, 9.811], [4.418, 0.32, 5.107], [1.318, 4.232, 0.762], [2.344, 0.392, 12.872], [2.541, 8.086, 9.532], [11.874, 11.906, 2.481], [0.743, 12.671, 4.489]]}}, "run_times": ["melt and quench on a learned NEP in LAMMPS, and an anneal on PET-MAD-S 1.6, 6 runs (100 atoms): 804 to 1,977 s each on 4 vCPUs (AMD EPYC, Intel Xeon).", "r²SCAN+rVV10 relaxation in VASP, 6 runs (100 atoms): 494 to 1,966 s each on 16 vCPUs (AMD EPYC).", "r²SCAN response to a field in VASP, 4 runs (100 atoms): 2,122 to 2,776 s each on 16 vCPUs (AMD EPYC).", "r²SCAN+rVV10 force constants in VASP, 4 runs (100 atoms): 624 to 1,417 s each on 16 vCPUs (AMD EPYC).", "r²SCAN+rVV10 elastic constants in VASP, 6 runs (100 atoms): 657 to 1,841 s each on 16 vCPUs (AMD EPYC, Intel Xeon).", "HSE06 levels in VASP, 4 runs (100 atoms): 170 to 257 s each on 16 vCPUs (AMD EPYC).", "r²SCAN optical spectrum in VASP, 4 runs (100 atoms): 468 to 1,363 s each on 16 vCPUs (AMD EPYC, Intel Xeon)."]}